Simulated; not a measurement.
{"formula": "YRuGa4", "space_group": "P2_1/m", "property": "Mössbauer parameters", "of": {"nucleus": "99Ru"}, "method": {"name": "r²SCAN", "program": "dft", "known_error": "In our tests its isomer shifts missed 11 measured ones by 0.06 mm/s on average, of a range of 1.9."}, "notes": ["The parameters are for atoms at rest. Velocities are for the γ ray of 89.4 keV. The coupling is eQVzz, for the excited level's tabulated quadrupole moment Q of +231 mb (Stone, IAEA, INDC(NDS)-0833, 2021).", "The isomer shift is against Ru metal, from the density at the nucleus by a straight line that is fitted to the measured shifts of 11 sites. Four of those are complex ions, which we calculated in salts of our own choice. We haven't compared this nucleus's calculated couplings with measured ones.", "Where the asymmetry is near 1, the signs and Vzz's axis say little."], "structure": {"cell": {"a": 4.228, "b": 6.272, "c": 8.15, "beta": 101.66}, "sites": [["Y", "2e", 0.4091, 0.25, 0.7695], ["Ru", "2e", 0.6667, 0.25, 0.444], ["Ga", "2a", 0, 0, 0], ["Ga", "2e", 0.5527, 0.25, 0.1372], ["Ga", "4f", 0.1338, 0.0463, 0.3603]], "relaxed_in": "r²SCAN", "starting_structure": "a calculated one from the Alexandria database"}, "values": {"sites": {"Ru": {"isomer_shift_mm_per_s": -0.39, "quadrupole_coupling_mm_per_s": 0.35, "Vzz_1e21_V_per_m2": 4.54, "asymmetry": 0.98}}}, "ground_state": {"method": "r²SCAN", "program": "dft", "energy_above_hull_meV_per_atom": 92, "magnetic_order": "none"}, "notes_on_the_results": {"notes": ["At Ru the asymmetry is so near 1 that the quadrupole coupling and Vzz have no sign.", "By Löwdin's projections, Ru's d orbitals hold 7.58 electrons, and dxy + dx²−y² − (dxz + dyz)/2 − dz² is +0.04, with z along the axis of Vzz. These counts move charge from anions to cations, so they compare only between sites with like neighbours, and to about 0.03 electron. A positive imbalance makes Vzz more positive, but uneven p orbitals, which aren't counted, often outweigh it."]}, "run_times": {"this_property": ["r²SCAN single point with electric field gradients, 2 runs (12 atoms): 22 s (400 k-points) and 39 s (900 k-points) on 16 vCPUs (Intel Xeon).", "r²SCAN single point (12 atoms, 400 k-points): 15 s on 16 vCPUs (AMD EPYC).", "Together these used 20 vCPU-minutes."]}}